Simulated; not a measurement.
{"formula": "Ca[B(OH)4]2·2H2O", "space_group": "P2/c", "property": "Seebeck coefficient against doping and temperature", "of": {"carriers": "holes"}, "method": {"name": "Boltzmann equation at a constant relaxation time, on r²SCAN's bands with spin–orbit coupling and without rVV10", "program": "The DFT code and BoltzTraP2 26.3.1", "known_error": "In our only tests with gaps over 1 eV in r²SCAN, on three oxides and TiCoSb, whose gaps reach 2.2 eV, it fell short of all 14 measured coefficients, typically by a third."}, "notes": ["BoltzTraP2 interpolated the bands from 131 k-points that symmetry leaves distinct, and misses further points near the edges by about 1 meV.", "Each mass is that of one parabolic band with as many holes and the same conductivity or Seebeck coefficient.", "The values without an axis are for grains of all orientations side by side. In so low a symmetry the axes are the conductivity's principal ones, which are found anew at each doping and temperature.", "While one sign of carrier conducts, the coefficient depends on how the relaxation time changes with energy, and not on its length. The second set of values has scattering in proportion to the density of states, which in doped crystals missed measurements by more, nearly always falling short, and sometimes had the wrong sign.", "Doping only moves the Fermi level in the static crystal's bands, which is crude at 10²¹ per cm³. Phonon drag and polarons are left out, and whether the crystal can be so doped or so heated isn't calculated.", "The remaining notes are on the crystal's structure and ground state.", "The gap in r²SCAN+rVV10 is typically 20 to 30% too narrow, by our tests."], "caution": "Some of these results are doubtful; see the notes after them.", "values": {"net_doping_per_cm3": [1e+18, 1e+19, 1e+20, 1e+21], "seebeck_coefficient_microvolt_per_K": {"300 K": [688, 490, 296, 125], "600 K": [787, 589, 391, 200], "900 K": [836, 637, 439, 243]}, "seebeck_coefficient_with_scattering_by_density_of_states_microvolt_per_K": {"300 K": [615, 417, 222, 48], "600 K": [718, 520, 322, 131], "900 K": [776, 578, 380, 185]}, "seebeck_coefficient_by_axis_microvolt_per_K": {"best conducting": {"300 K": [691, 493, 298, 126], "600 K": [778, 580, 382, 188], "900 K": [818, 620, 422, 224]}, "second": {"300 K": [669, 471, 275, 99], "600 K": [784, 585, 388, 203], "900 K": [848, 650, 452, 260]}, "third": {"300 K": [728, 530, 338, 177], "600 K": [844, 646, 448, 256], "900 K": [888, 690, 491, 294]}}, "conductivity_over_relaxation_time_1e18_per_ohm_m_s": {"300 K": [0.0061, 0.061, 0.59, 4.5], "600 K": [0.0031, 0.031, 0.31, 2.7], "900 K": [0.002, 0.02, 0.2, 1.8]}, "conductivity_over_relaxation_time_by_axis_1e18_per_ohm_m_s": {"best conducting": {"300 K": [0.012, 0.12, 1.2, 9.3], "600 K": [0.0062, 0.062, 0.61, 5.3], "900 K": [0.0038, 0.037, 0.37, 3.4]}, "second": {"300 K": [0.0045, 0.045, 0.43, 2.8], "600 K": [0.002, 0.02, 0.2, 1.7], "900 K": [0.0013, 0.013, 0.13, 1.2]}, "third": {"300 K": [0.0014, 0.014, 0.14, 1.3], "600 K": [0.0011, 0.011, 0.11, 1.0], "900 K": [0.00089, 0.0089, 0.089, 0.87]}}, "fermi_level_below_the_valence_band_top_eV": {"300 K": [-0.15, -0.09, -0.03, 0.05], "600 K": [-0.37, -0.25, -0.13, 0.0], "900 K": [-0.62, -0.44, -0.26, -0.07]}, "conductivity_mass_in_electron_masses": {"300 K": [4.6, 4.6, 4.8, 6.3], "600 K": [9.0, 9.1, 9.2, 11], "900 K": [14, 14, 14, 16]}, "seebeck_mass_in_electron_masses": {"300 K": [4.5, 4.5, 4.6, 4.7], "600 K": [4.9, 4.9, 4.9, 4.8], "900 K": [4.7, 4.7, 4.7, 4.6]}, "highest_power_factor_over_relaxation_time_1e10_W_per_m_K2_s": {"300 K": 7.5, "600 K": 11, "900 K": 11}, "doping_at_that_power_factor_per_cm3": {"300 K": 5e+20, "600 K": 1e+21, "900 K": 1e+21}, "seebeck_coefficient_at_that_power_factor_microvolt_per_K": {"300 K": 168, "600 K": 200, "900 K": 243}, "gap_of_these_bands_eV": 6.24}, "structure": {"cell": {"a": 7.819, "b": 6.522, "c": 7.876, "beta": 104.43}, "sites": [["Ca", "2e", 0, 0.033, 0.25], ["H", "4g", 0.085, 0.3406, 0.0135], ["H", "4g", 0.2161, 0.4803, 0.2495], ["H", "4g", 0.3391, 0.1623, 0.8077], ["H", "4g", 0.3554, 0.2313, 0.4148], ["H", "4g", 0.3672, 0.3278, 0.0788], ["H", "4g", 0.3764, 0.0897, 0.1001], ["B", "4g", 0.1846, 0.2733, 0.5705], ["O", "4g", 0.0078, 0.225, 0.9646], ["O", "4g", 0.2286, 0.4817, 0.6336], ["O", "4g", 0.2279, 0.2532, 0.4007], ["O", "4g", 0.2718, 0.1129, 0.6931], ["O", "4g", 0.421, 0.2046, 0.0422]], "relaxed_in": "r²SCAN+rVV10", "starting_structure": "a measured one from the Crystallography Open Database"}, "ground_state": {"method": "r²SCAN+rVV10", "program": "dft", "energy_above_hull_meV_per_atom": 3, "magnetic_order": "none"}, "notes_on_the_results": {"notes": ["The bands have a gap of 6.24 eV, against a gap of 6.24 eV without spin–orbit coupling. Without spin–orbit coupling the ground state has a narrower gap, of 6.12 eV, but these bands' own was kept.", "Within 0.3 eV of their top, the valence bands have maxima at Γ (one valley), at the zone-boundary point k = (0.5, 0, 0) (one valley, 0.05 eV lower), at the zone-boundary point k = (0, 0.5, 0.5) (one valley, 0.16 eV lower), at the zone-boundary point k = (0, 0.5, 0.5) (one valley, 0.21 eV lower) and further off at other points. Here k is in the reciprocal axes of the conventional cell. Valleys with a barrier of under 15 meV between them count as one.", "The highest power factor is sought among the dopings of 10¹⁷ to 10²¹ per cm³ that give the coefficient the carriers' own sign, and leave the Fermi level within 0.5 eV of the gap. At 600 and 900 K it is still rising at one of those limits.", "The remaining notes are on the crystal's structure and ground state.", "Its volume ends 6% smaller than in the measured structure from which it began. The calculation leaves out thermal and zero-point expansion."]}, "run_times": {"this_property": ["r²SCAN single point (50 atoms, 24 k-points): 19 s on 4 vCPUs (AMD EPYC).", "r²SCAN single point (50 atoms, 90 k-points): 12 s on 16 vCPUs (AMD EPYC).", "r²SCAN single point with band energies, 2 runs (50 atoms, 24 k-points): 9 s (bands at 21 k-points) and 23 s (bands at 84 k-points) on 16 vCPUs (AMD EPYC).", "r²SCAN+SOC single point with band energies, 3 runs (50 atoms, 24 k-points): from 48 s (bands at 42 k-points) to 75 s (bands at 32 k-points) on 16 vCPUs (Intel Xeon), summing to 3.0 min.", "BoltzTraP2, band interpolation and Boltzmann transport (50 atoms, 21 bands, 131 irreducible k-points): 5 s on 4 vCPUs (Intel Xeon).", "BoltzTraP2, band interpolation and search for valleys (50 atoms, 21 bands, 131 irreducible k-points): 2 s on 4 vCPUs (Intel Xeon).", "Together these used 61 vCPU-minutes."]}}